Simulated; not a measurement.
{"formula": "AgIn5Te8", "space_group": "P-42m", "property": "relaxed structure and formation energy", "method": {"name": "r²SCAN+rVV10", "program": "dft", "known_error": "On compounds with a large volume per atom in our tests, it missed measured formation enthalpies by 0.06 eV per atom and volumes by 1.7% on average. Its competing phases and elements may have used any of our builds. Put on one zero, their energies agreed within 0.13 meV per atom in nine of ten, but about one magnetic run in fifty ended in another state."}, "notes": ["A learned potential took the relaxation's first steps, and DFT finished it. No distortion of lower symmetry was looked for, except any that an order of spins or orbitals brings, so the crystal may be unstable against one.", "The values with spin–orbit coupling rest on a further run, with no atom moved. All the others leave it out.", "The hull is built from a list of measured and predicted phases of these elements, in the same method. Most of those were relaxed by a learned potential and then loosely by DFT, which in a few left the potential's cell as it was.", "In our tests the cohesive energies of 22 transition metals missed by 0.4 eV per atom on average, and a compound carries its elements' errors in proportion.", "A label such as In1 counts that element's sites, in the structure's order.", "The formation energy is relative to fcc Ag, fcc In and trigonal Te.", "r²SCAN+rVV10 puts Cu's and Ag's filled d levels too high, so such a compound's gap is typically 0.6 to 1.1 eV too narrow, and can close.", "With spin–orbit coupling a gap in r²SCAN+rVV10 is usually too narrow, so it needn't be nearer the real one than the gap without."], "caution": "Some of these results are doubtful; see the notes after them.", "structure": {"cell": {"a": 6.23, "c": 12.595}, "sites": [["Ag", "1a", 0, 0, 0], ["In", "1b", 0.5, 0.5, 0.5], ["In", "4m", 0, 0.5, 0.244], ["Te", "4n", 0.2232, 0.2232, 0.3877], ["Te", "4n", 0.2727, 0.2727, 0.8883]], "relaxed_in": "r²SCAN+rVV10", "before_relaxation": {"source": "a calculated one from the Materials Project", "space_group": "P-42m", "cell": {"a": 6.288, "c": 12.775}, "sites": [["Ag", "1a", 0, 0, 0], ["In", "1b", 0.5, 0.5, 0.5], ["In", "4m", 0, 0.5, 0.2443], ["Te", "4n", 0.2272, 0.2272, 0.3862], ["Te", "4n", 0.2689, 0.2689, 0.8859]]}}, "values": {"formation_energy_eV_per_atom": -0.397, "energy_above_hull_meV_per_atom": 0, "cohesive_energy_eV_per_atom": 3.0, "band_gap_eV": 0.74, "gap_is_direct": true, "least_direct_gap_eV": 0.74, "density_g_per_cm3": 5.78, "volume_Å3_per_atom": 34.92, "magnetic_order": "none", "formation_energy_with_spin_orbit_eV_per_atom": -0.393, "band_gap_with_spin_orbit_eV": 0.55, "least_direct_gap_with_spin_orbit_eV": 0.55, "dimensions_of_bonding": 3, "is_polar": false, "nearest_neighbours_Å": {"In–Te": 2.77, "Ag–Te": 2.78}, "neighbours": {"Ag": "4 Te at 2.78 Å [AgTe₄ tetrahedron, angles 105 to 119°]", "In1": "4 Te at 2.82 Å [InTe₄ tetrahedron, angles 105 to 120°]", "In2": "4 Te (2 at 2.77 and 2 at 2.86 Å) [InTe₄ tetrahedron, angles 101 to 113°]", "Te1": "3 In (1 at 2.82 and 2 at 2.86 Å)", "Te2": "2 In at 2.77 Å and 1 Ag at 2.78 Å"}, "lowest_mixture_of_other_formulas": [{"formula": "In2Te3", "space_group": "Cc", "share_of_atoms": 0.714, "formation_energy_eV_per_atom": -0.42, "structure_is_from": "our own calculations"}, {"formula": "AgInTe2", "space_group": "I-42d", "share_of_atoms": 0.286, "formation_energy_eV_per_atom": -0.325, "structure_is_from": "the Materials Project"}], "energy_above_that_mixture_meV_per_atom": -4}, "measured": ["The measured enthalpy of formation is −0.375 eV per atom, at 298 K, by electromotive force measurements, taken here to be of the form with space group P-42m (Moroz et al., Energies, 2022).", "A measured enthalpy of formation is usually for about 298 K, and from the elements in their standard states. It includes zero-point motion and the heat that the compound and its elements take up from 0 K, which a calculated formation energy leaves out.", "Measured: band gap 1.11 eV (optical).", "Measured on AgIn5Te8 (alloy, I-42m): band gap 0.99 eV (UV-vis absorption).", "Measured: formation enthalpy -507.1 kJ/mol (powder, 298 K, solid-state EMF at 420-489 K).", "Measured: formation enthalpy -507.1 kJ/mol, or -0.3754 eV/atom (powder, 298 K, solid-state EMF at 420-489 K)."], "notes_on_the_results": {"notes": ["Through its 4 Te, Ag shares corners with 8 In. Through its 4 Te, In1 shares corners with 8 In (In–Te–In 104°). Through its 4 Te, In2 shares corners with 2 Ag and 6 In (In–Te–In 101 to 105°).", "Another structure of this formula, one from the Materials Project in space group C2, lies 4 meV per atom below the crystal, which counts as a tie, and has nearly the same volume.", "The relaxed crystal is itself among the listed phases, one from the Materials Project, and the Materials Project or the COD lists a sample in its space group.", "No moments survive from a start with parallel spins.", "The band gap is direct, at Γ."]}, "run_times": {"relaxation_and_ground_state": ["r²SCAN+rVV10 single point, 4 runs (14 atoms): from 22 s (32 k-points) to 39 s (128 k-points) on 4 vCPUs (AMD EPYC), summing to 1.8 min.", "r²SCAN+rVV10 relaxation (14 atoms, 75 k-points, 6 steps): 15 s on 16 vCPUs (AMD EPYC).", "r²SCAN+rVV10 single point with band energies, 2 runs (14 atoms, 72 k-points): 16 s (bands at 24 k-points) and 20 s (bands at 45 k-points) on 16 vCPUs (AMD EPYC).", "r²SCAN+rVV10+SOC single point with band energies, 2 runs (14 atoms, 32 k-points): 24 s (bands at 10 k-points) and 24 s (with a search for the band edges over many further k-points) on 16 vCPUs (AMD EPYC).", "Together these used 34 vCPU-minutes."]}}